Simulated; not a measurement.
{"formula": "TiTeS", "space_group": "P3m1", "property": "orbital make-up of the electronic states", "method": {"name": "r²SCAN+rVV10, with Löwdin's projections of the states", "program": "our DFT code", "known_error": "In our tests on 61 crystals, our DFT code and VASP agreed within 0.05 eV on a centre and 1 point on a share nine times in ten, but another choice of orbitals often changes a share by 10 to 60% of itself, and typically moves a centre by 0.1 eV, or by 0.3 for an early metal's d and 0.7 for a metal's p."}, "notes": ["Our DFT code projects the states on free atoms' orbitals, made orthogonal by Löwdin's method, and our own script averages over energy, so counts and shares are approximate.", "A shell's centre is the mean energy of the middle 80% of its filled states, over all its element's atoms, and its marks are the means around their 10% and 90% points. Its count includes its share of the bonds, so a formally empty shell has one too.", "Energies are from the Fermi level, and states are counted down to −17 eV. A shell may have gaps between its marks, so its centre is a mean and needn't be a level. Weight in a distant band can pull a mark far out, and the centre too.", "Densities of states are of both spins, and are converged to about 5%, except beside narrow peaks and in dips. Those at the Fermi level are averaged over about 0.1 eV, so beside a steep edge they take in its tail.", "The rest of the states lies in shells that aren't named, such as most elements' outer s, or in no orbital, as between the atoms. Most metals' empty p shells aren't projected on, so their neighbours' counts and shares take in part of that weight.", "These states are calculated without spin–orbit coupling, which would split Te 5p."], "structure": {"cell": {"a": 3.586, "c": 6.31}, "sites": [["Ti", "1a", 0, 0, 0], ["Te", "1b", "1/3", "2/3", 0.2959], ["S", "1c", "2/3", "1/3", 0.8064]], "relaxed_in": "r²SCAN+rVV10", "starting_structure": "a calculated one from the Materials Project"}, "values": {"filled_shells": {"Ti 3d": {"electrons_per_atom": 2.7, "centre_eV": -3.11, "lower_mark_eV": null, "upper_mark_eV": -0.8}, "Te 5s": {"electrons_per_atom": 1.9, "centre_eV": -11.38, "lower_mark_eV": -12.3, "upper_mark_eV": -8.0}, "Te 5p": {"electrons_per_atom": 4.3, "centre_eV": -2.93, "lower_mark_eV": -5.1, "upper_mark_eV": -1.2}, "S 3p": {"electrons_per_atom": 4.6, "centre_eV": -3.98, "lower_mark_eV": -5.3, "upper_mark_eV": -2.3}}, "states_at_the_fermi_level_per_eV_per_atom": 0.33, "mean_states_per_eV_per_atom_in_ranges_from_the_fermi_level": {"−1.5 to 0 eV": 0.33, "−0.3 to 0 eV": 0.15, "0 to 0.3 eV": 0.7, "0 to 1.5 eV": 1.25}, "shares_at_the_fermi_level_percent": {"Ti 3d": 78, "S 3p": 12, "Te 5p": 6, "the rest": 5}, "states_at_the_fermi_level_per_eV_per_atom_of_its_element": {"Ti 3d": 0.77, "Te 5s": 0.004, "Te 5p": 0.057, "S 3p": 0.11}}, "ground_state": {"method": "r²SCAN+rVV10", "program": "our DFT code", "energy_above_hull_meV_per_atom": 15, "magnetic_order": "none"}, "notes_on_the_results": {"notes": ["Part of Ti 3d lies far down, among the s bands, which pull its lower mark down to −7.2 eV, so that isn't given as a value.", "Within 1.5 eV of the Fermi level the density of states, per eV and atom and averaged over about 0.1 eV, is highest (2.73) at +1.15 eV. It stays above half of that from +1.02 to +1.48 eV. Within 1.5 eV of the Fermi level it is lowest (0.12) at −0.20 eV."]}, "run_times": {"this_property": ["Our DFT code, r²SCAN+rVV10 single point with density of states (3 atoms, 726 k-points, 4,851-point k-mesh for the density of states): 27 s on 4 vCPUs (AMD EPYC)."]}}